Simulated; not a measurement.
{"formula": "ScHf3Ga12", "space_group": "P4mm", "property": "optical response and colour of a metal", "method": {"name": "r²SCAN", "program": "dft", "known_error": "In our tests on 21 metals, its reflectance near 633 nm missed the measured one by 4 percentage points in the median, but by 19 to 28 in copper, TiN and AuAl₂, and in an earlier test by 38 in VN."}, "notes": ["The spectrum is that of independent particles, without local fields or spin–orbit coupling. The free electrons' damping isn't calculated, but taken as 0.1 eV. The transitions between bands are smeared by 0.1 eV, and their lifetimes, which would smooth peaks and dips, are left out.", "A reflectance is a flat surface's at normal incidence, and the colour is that of its mirror reflection in daylight. They and ε are means over polarisations. The film is free-standing and has that mean ε, and the sunlight is AM1.5G. The sphere is far smaller than the wavelength, and a value for a range is a mean over photon energy.", "The lowest plasmon is taken as the first energy at which ε₁ rises through zero with an ε₂ under 2, or under 5 if that zero is sharp. The strongest peak of energy loss can lie far higher. Over 8 eV ε₁ often grazes zero, so the plasmon can be many eV wide, and another zero could have counted. Its energy hasn't been tested against measurement."], "values": {"unscreened_plasma_energy_of_free_electrons_eV": 4.77, "least_unscreened_plasma_energy_over_polarisations_eV": 3.56, "polarisation_of_plasmon_and_onset": "across c", "lowest_plasmon_eV": 14.96, "interband_onset_eV": null, "reflectance_percent": {"450 nm": 64, "550 nm": 63, "633 nm": 62, "650 nm": 62}, "permittivity_at_633_nm": {"ε1": 5.7, "ε2": 40}, "interband_ε2": {"0.5 eV": 36, "0.75 eV": 29, "1 eV": 30, "1.25 eV": 32, "1.5 eV": 35, "2 eV": 40, "3 eV": 25, "5 eV": 11}, "colour_CIELAB": {"L*": 83, "a*": 0, "b*": 0, "C*": 0}, "sunlight_absorbed_by_an_opaque_piece_percent": 38, "daylight_through_a_10_nm_film_percent": 11, "width_of_hyperbolic_range_eV": 0.0, "absorption_of_a_small_sphere_in_water_um2_per_um3": {"400 to 700 nm": 8.2, "700 to 1350 nm": 3.3}, "mean_interband_ε2_from_800_to_2500_nm": 32}, "structure": {"cell": {"a": 3.936, "c": 17.323}, "sites": [["Sc", "1a", 0, 0, 0], ["Hf", "1a", 0, 0, 0.2383], ["Hf", "1b", 0.5, 0.5, 0.5004], ["Hf", "1b", 0.5, 0.5, 0.7357], ["Ga", "1a", 0, 0, 0.4958], ["Ga", "1a", 0, 0, 0.7463], ["Ga", "1b", 0.5, 0.5, 0.2409], ["Ga", "1b", 0.5, 0.5, 0.9978], ["Ga", "2c", 0.5, 0, 0.1186], ["Ga", "2c", 0.5, 0, 0.3685], ["Ga", "2c", 0.5, 0, 0.6188], ["Ga", "2c", 0.5, 0, 0.8695]], "relaxed_in": "r²SCAN", "starting_structure": "a calculated one from the Materials Project"}, "ground_state": {"method": "r²SCAN", "program": "dft", "energy_above_hull_meV_per_atom": 4, "magnetic_order": "none"}, "notes_on_the_results": {"notes": ["The free electrons' plasma energy is 4.77 eV (5.3 across c and 3.6 along c). The plasmon is given for light polarised across c, where the crystal conducts best. That polarisation's ε₁ first rises through zero at 0.92 eV, but with an ε₂ of 27 that is too damped to count as a plasmon. The lowest zero that is sharp, or has little loss, is the plasmon at 14.96 eV.", "Up to 8 eV, the mean ε₂ of the transitions between bands has a local peak of 41 at 1.8 eV. For light polarised across c, the ε₂ of the transitions between bands is already over 1 at 0.3 eV, the lowest energy that is looked at, so no onset is given. A clear window, in which it stays under 1 just above the plasmon, is looked for only where the plasmon lies under 5 eV.", "At 633 nm, depending on the polarisation, it reflects 61% across c and 65% along c, a contrast of 3 points by the unrounded values.", "The absorption of a small sphere of it in water has no strong, clear peak between 0.5 and 5 eV, but rises to 46 μm² per μm³ by 5 eV. The sphere's plasmon needs ε₁ near −3.5 and a small ε₂.", "From 0.49 eV to 0.92 eV, ε₁ is negative for one polarisation and positive for another, and that is the widest of several such stretches. But to count as hyperbolic it has to be larger in size than ε₂ in both, and no such range is 0.05 eV wide. Within that stretch it comes nearest at 0.82 eV, where ε is −9.8 + 27i across c and 15 + 42i along c."]}, "run_times": {"this_property": ["r²SCAN single point with independent-particle optics (16 atoms, 256 k-points, 128-point k-mesh for the optics, 225 bands, k·p interpolation between the k-points): 3.0 min on 4 vCPUs (AMD EPYC)."]}}